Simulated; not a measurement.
{"formula": "SrLaSbTe", "space_group": "R3m", "property": "point defect", "of": {"defect": "Li on Sr's site"}, "method": {"name": "HSE06 supercell at one k-point, with the atoms held where r²SCAN+rVV10 left them after a search in PBEsol, and corrected for its size", "program": "VASP 6.6.1, with our DFT code for the band gap and the permittivities, and pydefect 0.10.1 for the correction"}, "notes": ["Charges from +1 to −1 were calculated, in a supercell of 48 atoms whose images lie 12.4 Å apart. There, at one mean-value k-point, away from Γ, VASP relaxed eight defect structures with PBEsol, and then, with r²SCAN+rVV10, the best at each charge that the defect held. A relaxation stops, often at its first step in the second functional, once it is predicted to gain under 4 meV more in the first or 8 meV in the second, and that gain is counted. One that runs out of steps may have up to 50 meV left. The size correction (after Kumagai and Oba) uses a static permittivity of 14.7 to 19.0 by axis.", "Only the nearest neighbours are listed, so longer bonds may be left out.", "A shallow level's depth isn't the hybrid's own, since the model takes its mass and permittivity from the study in r²SCAN.", "The remaining notes are on the crystal's structure and ground state.", "Without spin–orbit coupling, a narrow gap in r²SCAN+rVV10 of a compound of Sb, Te, Hg or Tl can be too wide as well as too narrow.", "With spin–orbit coupling a gap in r²SCAN+rVV10 is usually too narrow, so it needn't be nearer the real one than the gap without."], "caution": "Some of these results are doubtful; see the notes after them.", "values": {"host_band_gap_eV": 0.91, "stable_charges": [0, -1], "transition_levels": [{"charges": "0/-1", "above_valence_band_eV": 0.03, "below_conduction_band_eV": 0.89, "kind": "shallow acceptor"}]}, "structure": {"cell": {"a": 4.674, "c": 22.954}, "sites": [["Sr", "3a", 0, 0, 0], ["La", "3a", 0, 0, 0.4928], ["Sb", "3a", 0, 0, 0.7514], ["Te", "3a", 0, 0, 0.2448]], "relaxed_in": "r²SCAN+rVV10", "starting_structure": "a calculated one from the Alexandria database"}, "ground_state": {"method": "r²SCAN+rVV10", "program": "our DFT code", "energy_above_hull_meV_per_atom": 66, "magnetic_order": "none"}, "notes_on_the_results": {"notes": ["VASP then ran HSE06 on two of the defect's structures and on the perfect cell, with the atoms held. Those are the states that were stable in r²SCAN or might become so, and the hybrid hasn't tested any other charge. The valence-band top is the perfect cell's highest level, moved by r²SCAN's step from its k-point to the true top, and the gap of 0.9 eV is HSE06's by our DFT code. These values leave out spin–orbit coupling, which narrows the ground state's gap by 0.20 eV.", "As the Fermi level rises through the gap, the defect's charge goes from 0 to −1. (0/−1) is shallow: no deeper state of its hole was found, and a hydrogen-like model with a calculated band mass of 0.58 free-electron masses binds it by roughly 0.026 eV. No positive state was found to be stable in the gap.", "Counting from the valence-band top, the study from r²SCAN+rVV10's energies, in the same gap, has (0/−1) shallow, about 0.026 eV from the valence-band top by a hydrogen-like model.", "At a charge of −1, it has 3 Sb at 2.89 Å, where Sr had 3 Sb at 3.33 Å and 3 Te at 3.38 Å (of which 3 Te are now 3.96 Å away), and lies 0.8 Å off the site.", "In HSE06 some of the charge is in a band at a charge of 0, so that state is left out.", "Much of the conduction-band bottom lies on La, whose 4f levels r²SCAN+rVV10 misplaces, so the defect's levels are less sure than usual.", "These further numbers aren't settled. A state at a charge of 0 isn't counted, since some of the charge is in a band. If it is counted, then by HSE06's own states, at 0 and −1, (0/−1) lies 0.02 eV inside the valence band. The energy of so spread a hole depends on the cell. At its one k-point, the perfect crystal's highest filled level lies 0.19 eV below the valence-band top, and the hole gains up to 0.08 eV by exchange with itself."], "on_the_method": {"known_error": "Only two deep acceptors' levels were checked, which were 0.06 and 0.13 eV deeper than measured."}}, "run_times": {"this_property": ["Our DFT code, r²SCAN single point, 2 runs (4 atoms): 5 s (64 k-points) and 9 s (256 k-points) on 4 vCPUs (AMD EPYC).", "Our DFT code, r²SCAN single point with band energies, 3 runs (4 atoms): from 6 s (108 k-points, bands at 4 k-points) to 13 s (196 k-points, bands at 98 k-points) on 4 vCPUs (AMD EPYC), summing to 27 s.", "Our DFT code, HSE06 single point (4 atoms, 108 k-points): 15 s on 16 vCPUs (AMD EPYC).", "Our DFT code, r²SCAN DFPT Γ-point phonons, permittivity and Born charges with their ground state (4 atoms, 196 k-points, further k-points of its own for the field's response): 38 s on 16 vCPUs (AMD EPYC).", "pydefect, finite-size charge corrections, 8 runs: 2 to 3 s each on 4 vCPUs (AMD EPYC), summing to 18 s.", "Its runs, timed or not, include those on the perfect crystal, and the semilocal search for the defect's structures."]}}